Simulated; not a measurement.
{"formula": "Mg4Se3S", "space_group": "Pmn2_1", "property": "point defect", "of": {"defect": "S vacancy"}, "method": {"name": "r²SCAN+rVV10 supercell at one k-point, searched from several starting structures in PBEsol, corrected for its size, and set against HSE06's band edges", "program": "VASP 6.6.1, with our DFT code for the band edges and the permittivity, and pydefect 0.10.1 for the correction", "known_error": "Seven anion vacancies' levels were 0.6 eV from measured ones on average; formation energies were 0.5 eV off for Schottky and Frenkel pairs, nearly all in halides, and a like calculation of neutral oxygen vacancies was 0.8 eV off."}, "notes": ["Charges from +2 to −4 were calculated, in a supercell of 48 atoms whose images lie 9.8 Å apart. There, at one mean-value k-point, away from Γ, VASP relaxed 20 defect structures with PBEsol, and then, with r²SCAN+rVV10, the best at each charge that the defect held. A relaxation stops, often at its first step in the second functional, once it is predicted to gain under 4 meV more in the first or 8 meV in the second, and that gain is counted. One that runs out of steps may have up to 50 meV left. The size correction (after Kumagai and Oba) uses a static permittivity of 6.4 to 7.0 by axis.", "The remaining notes are on the crystal's structure and ground state.", "The gap in r²SCAN+rVV10 is typically 20 to 30% too narrow, by our tests."], "caution": "Some of these results are doubtful; see the notes after them.", "structure": {"cell": {"a": 8.323, "b": 7.207, "c": 6.699}, "sites": [["Mg", "2a", 0, 0.1541, 0], ["Mg", "2a", 0, 0.8302, 0.4823], ["Mg", "4b", 0.2429, 0.6712, 0.0006], ["Se", "2a", 0, 0.163, 0.6161], ["Se", "4b", 0.2492, 0.3322, 0.1167], ["S", "2a", 0, 0.8316, 0.1162]], "relaxed_in": "r²SCAN+rVV10", "starting_structure": "a calculated one from the Alexandria database"}, "values": {"host_band_gap_eV": 3.86, "stable_charges": [2, 0], "further_charges_may_be_stable": true, "transition_levels": [{"charges": "+2/0", "above_valence_band_eV": 1.97, "below_conduction_band_eV": 1.89}], "formation_energy_with_fermi_level_at_valence_band_top_eV": {"+2": -2.61, "+1": -0.59, "0": 1.33, "-1": 5.3, "-2": 9.96}, "formation_energy_with_fermi_level_in_mid_gap_eV": 1.25, "growth_for_these_energies": {"favours_the_defect": "most", "chemical_potentials_from_elements_at_0_K_eV": {"S": -3.4}, "in_equilibrium_with": ["the phases into which the crystal would decompose, in its place", "elemental Mg", "solid MgSe from the Materials Project"]}, "opposite_growth": {"chemical_potentials_from_elements_at_0_K_eV": {"S": -0.52}, "in_equilibrium_with": ["the phases into which the crystal would decompose, in its place", "solid MgS from the Materials Project", "solid MgSe₂ from the Materials Project"], "adds_to_formation_energy_eV": 2.88}, "capture_of_a_carrier": {"charge_before": 1, "captures": "electron", "zero_phonon_line_eV": 1.95, "relaxation_energy_eV": 1.17, "mean_phonon_energy_meV": null, "huang_rhys_factor": null, "classical_barrier_to_nonradiative_capture_eV": null, "emission_peak_if_radiative_eV": 0.78, "emission_width_at_300_K_eV": 0.59}}, "ground_state": {"method": "r²SCAN+rVV10", "program": "our DFT code", "energy_above_hull_meV_per_atom": 29, "magnetic_order": "none"}, "notes_on_the_results": {"notes": ["Aligned by the mean electrostatic potential, HSE06's valence-band top lies 0.36 eV below r²SCAN+rVV10's, and its conduction-band bottom 0.03 eV above r²SCAN+rVV10's, whose gap is 3.47 eV with the supercell's settings. Unless it is said below, a deep level stays put while those edges move, so its depth changes by that edge's shift.", "The level (+2/0) takes more than one electron at once, but there the charge +1 lies 0.05 eV higher, so near that a negative U isn't shown. No negative state was found to be stable in the gap (though the crossing (0/−1) lies only 0.11 eV inside the conduction band).", "At a charge of +2, one Mg atom nearby moves 1.3 Å away from the site, and then has 3 Se at 2.50 Å and 1 S at 2.72 Å, while one other Mg atom moves 0.7 Å away from the site. At a charge of 0, its 4 nearest Mg (at first 2.45 Å away) move about 0.25 Å inwards.", "These energies put the crystal 29 meV per atom above its competing phases of other formulas, which is within the functional's error, so it is taken as level with them, which narrows the chemical potentials' range or fixes them.", "At a charge of +1 the defect can capture an electron from the conduction-band bottom, which frees 1.95 eV. The atoms then rearrange, by 9.2 amu^½ Å in mass-weighted distance, and give 1.17 eV to phonons, so the emission peaks at 0.78 eV. Of that relaxation, 0.16 eV is the correction for the cell's size, mostly for the ions' polarisation beyond it. The motion and its forces are only those within the cell. An atom moves by 1.5 Å or more, so that distance is too long if a like site lies nearer. By the forces that set off that motion, the phonons' mean energy is 20 meV, and so the Huang–Rhys factor is 58. That makes the band 0.36 eV wide at half its height in the cold, and 0.59 eV at 300 K. The two states' parabolas cross 0.13 eV up, which is the classical barrier to capture without light. Any error in HSE06's gap passes into these energies. This capture is at the level (+1/0), 1.92 eV above the valence-band top and 1.95 eV below the conduction-band bottom. That isn't among the levels above, since the state at a charge of +1 misses being stable by 0.05 eV where it comes nearest. In that state, with one unpaired electron and 63% of the atoms' spin on three Mg and three Se, one Mg atom nearby moves 1.3 Å away from the site, and then has 3 Se at 2.50 Å and 1 S at 2.78 Å. One pair of parabolas doesn't describe so long a move, so the phonons' energy, the Huang–Rhys factor and the barrier can't be trusted. In our tests in GaN, this method's emission peaks were 0.15 to 0.9 eV too low.", "With the Fermi level at the valence-band top, Se on S's site and a distant vacancy of Se together cost 0.5 eV less, so there this vacancy may turn into such a pair.", "With the Fermi level at the valence-band top, the formation energy is 15.07 eV at a charge of −3 and 20.56 eV at −4. By these runs those charges are never stable, and in a larger cell the defect may not keep them.", "With the Fermi level less than 1.30 eV above the valence-band top its energy is below zero, so it would form until it had pushed the Fermi level back.", "Only the nearest neighbours are listed, so longer bonds may be left out. HSE06 often makes so wide a gap too narrow, by a few tenths of an eV or, in the widest, by over 2 eV, so levels may lie further from one edge or both than is given, and one just inside the true gap may be missed. The edges' error also passes into the formation energies of charged states, and of those with a shallow or localised carrier.", "The remaining notes are on the crystal's structure and ground state.", "Learned potentials relaxed some other structures of this formula and put them higher, and DFT didn't calculate them, so one may still be lower."]}, "run_times": {"this_property": ["Our DFT code, r²SCAN single point, 2 runs (16 atoms): 16 s (24 k-points) and 39 s (96 k-points) on 4 vCPUs (AMD EPYC).", "Our DFT code, r²SCAN single point with band energies (16 atoms, 24 k-points, bands at 72 k-points): 21 s on 16 vCPUs (AMD EPYC).", "Our DFT code, r²SCAN single point with band energies, 3 runs (16 atoms): from 16 s (24 k-points, bands at 5 k-points) to 25 s (54 k-points, bands at 4 k-points) on 4 vCPUs (AMD EPYC), summing to 60 s.", "Our DFT code, HSE06 single point (16 atoms, 3×3×3 k-mesh): 69 s on 16 vCPUs (AMD EPYC).", "Our DFT code, r²SCAN DFPT Γ-point phonons, permittivity and Born charges with their ground state (16 atoms, 24 k-points, further k-points of its own for the field's response): 83 s on 16 vCPUs (AMD EPYC).", "pydefect, finite-size charge corrections, 23 runs: 2 to 3 s each on 4 vCPUs, summing to 54 s.", "Its runs, timed or not, include those on the perfect crystal, and any on an element, but not those behind its hull of competing phases."]}}